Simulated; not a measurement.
{"formula": "Sr3Ga3TaSi2O14", "space_group": "P321", "property": "formation and cohesive energy", "units": {"formation energy": "eV per atom", "cohesive energy": "eV per atom"}, "notes": ["The measured volume is a single paper's, mostly at room temperature, and other papers' can differ from it by 1 or 2%.", "These energies are for 0 K, without zero-point motion, and without spin–orbit coupling unless their method names it.", "The starting structure is a measured one from the Crystallography Open Database, with 23 atoms in the primitive cell.", "A method without structure_from relaxed the crystal itself. Its time sums all of its runs on this crystal, with any search of magnetic orders. A method with structure_from starts from that ground state, whose runs its time leaves out, and so does one with relaxed_again_from, which then relaxes the crystal by its own method. Runs on elements and free atoms, which many crystals share, are mostly left out too. Machines differ, so like runs' times can differ severalfold. K-points are counted before symmetry."], "calculated": {"the local density approximation": [{"method": "LDA", "program": "dft", "notes": ["Its PAW files were made for PBE, and in tests two programs' LDA formation energies typically differed by 0.01 eV per atom, and by 0.02 in oxides."], "values": {"formation energy": -3.001}, "volume_above_measured_percent": -3.9, "vCPU_hours": 0.13, "longest_run": "LDA single point (23 atoms, 180 k-points): 24 s on 4 vCPUs (AMD EPYC)"}], "GGAs": [{"method": "BLYP", "program": "dft", "values": {"formation energy": -2.76}, "volume_above_measured_percent": 6.9, "vCPU_hours": 0.16, "longest_run": "BLYP single point (23 atoms, 175 k-points): 25 s on 4 vCPUs (AMD EPYC)"}, {"method": "PBE", "program": "dft", "values": {"formation energy": -2.66}, "volume_above_measured_percent": 3.7, "vCPU_hours": 0.17, "longest_run": "PBE single point (23 atoms, 180 k-points): 47 s on 4 vCPUs (Intel Xeon)"}, {"method": "PBEsol", "program": "dft", "values": {"formation energy": -2.739}, "volume_above_measured_percent": -0.5, "vCPU_hours": 0.17, "longest_run": "PBEsol single point (23 atoms, 36 k-points, spin-polarised): 32 s on 4 vCPUs (Intel Xeon)"}, {"method": "revPBE", "program": "dft", "values": {"formation energy": -2.517}, "volume_above_measured_percent": 6.5, "vCPU_hours": 0.15, "longest_run": "revPBE relaxation (23 atoms, 36 k-points, 8 steps): 26 s on 4 vCPUs (AMD EPYC)", "notes_on_the_results": {"notes": ["Its formation energy is from fcc Sr (space group Fm-3m, ferromagnetic in revPBE, unlike the real metal), α-Ga (space group Cmce), bcc Ta (space group Im-3m), Si (space group Fd-3m) and O₂ molecules."]}}, {"method": "RPBE", "program": "dft", "values": {"formation energy": -2.507}, "volume_above_measured_percent": 7.4, "vCPU_hours": 0.18, "longest_run": "RPBE relaxation (23 atoms, 36 k-points, 8 steps): 46 s on 4 vCPUs (Intel Xeon)", "notes_on_the_results": {"notes": ["Its formation energy is from fcc Sr (space group Fm-3m, ferromagnetic in RPBE, unlike the real metal), α-Ga (space group Cmce), bcc Ta (space group Im-3m), Si (space group Fd-3m) and O₂ molecules."]}}], "GGAs with dispersion forces": [{"method": "PBE+D3", "program": "dft", "values": {"formation energy": -2.727}, "volume_above_measured_percent": 1.3, "vCPU_hours": 0.14, "longest_run": "PBE+D3 single point with band energies (23 atoms, 36 k-points, bands at 36 k-points): 26 s on 4 vCPUs (AMD EPYC)"}, {"method": "revPBE+D3", "program": "dft", "values": {"formation energy": -2.647}, "volume_above_measured_percent": 1.6, "vCPU_hours": 0.17, "longest_run": "revPBE+D3 single point (23 atoms, 180 k-points): 46 s on 4 vCPUs (Intel Xeon)"}], "meta-GGAs": [{"method": "r²SCAN", "program": "dft", "values": {"formation energy": -2.925, "cohesive energy": 6.01}, "volume_above_measured_percent": 0.3, "vCPU_hours": 0.22, "longest_run": "r²SCAN single point with band energies (23 atoms, 36 k-points, bands at 57 k-points): 47 s on 4 vCPUs (Intel Xeon 6975P-C)", "notes_on_the_results": {"notes": ["Its formation energy is from fcc Sr (space group Fm-3m, ferromagnetic in r²SCAN, unlike the real metal; the moments lower it by about 8 meV per atom), α-Ga (space group Cmce), bcc Ta (space group Im-3m), Si (space group Fd-3m) and O₂ molecules."]}}, {"method": "r²SCAN+D3", "program": "dft", "values": {"formation energy": -2.96}, "volume_above_measured_percent": -0.8, "vCPU_hours": 0.19, "longest_run": "r²SCAN+D3 single point (23 atoms, 180 k-points): 48 s on 4 vCPUs (Intel Xeon)", "notes_on_the_results": {"notes": ["Its formation energy is from fcc Sr (space group Fm-3m, ferromagnetic in r²SCAN+D3, unlike the real metal; the moments lower it by about 8 meV per atom), α-Ga (space group Cmce), bcc Ta (space group Im-3m), Si (space group Fd-3m) and O₂ molecules."]}}, {"method": "r²SCAN+D4", "program": "dft", "values": {"formation energy": -2.962}, "volume_above_measured_percent": -0.6, "vCPU_hours": 0.22, "longest_run": "r²SCAN+D4 single point (23 atoms, 36 k-points, spin-polarised): 40 s on 4 vCPUs (Intel Xeon)", "notes_on_the_results": {"notes": ["Its formation energy is from fcc Sr (space group Fm-3m, ferromagnetic in r²SCAN+D4, unlike the real metal; the moments lower it by about 8 meV per atom), α-Ga (space group Cmce), bcc Ta (space group Im-3m), Si (space group Fd-3m) and O₂ molecules."]}}, {"method": "r²SCAN+rVV10", "program": "dft", "values": {"formation energy": -2.973, "cohesive energy": 6.14}, "volume_above_measured_percent": -0.9, "vCPU_hours": 0.32, "longest_run": "r²SCAN+rVV10 single point (23 atoms, 36 k-points, spin-polarised): 24 s on 4 vCPUs (AMD EPYC)", "notes_on_the_results": {"notes": ["Its formation energy is from fcc Sr (space group Fm-3m, ferromagnetic in r²SCAN+rVV10, unlike the real metal; the moments lower it by about 8 meV per atom), α-Ga (space group Cmce), bcc Ta (space group Im-3m), Si (space group Fd-3m) and O₂ molecules."]}}, {"method": "r²SCAN+rVV10, corrected for spin–orbit coupling", "program": "dft", "structure_from": "r²SCAN+rVV10", "spin_orbit_shift_from": {"formation energy": "r²SCAN+rVV10+SOC"}, "values": {"formation energy": -2.973}, "vCPU_hours": 0.19, "longest_run": "r²SCAN+rVV10+SOC single point with band energies (23 atoms, 36 k-points, bands at 10 k-points): 42 s on 16 vCPUs (AMD EPYC)", "notes_on_the_results": {"notes": ["Its formation energy is from fcc Sr (space group Fm-3m, ferromagnetic in r²SCAN+rVV10, unlike the real metal; the moments lower it by about 8 meV per atom), α-Ga (space group Cmce), bcc Ta (space group Im-3m), Si (space group Fd-3m) and O₂ molecules."]}}, {"method": "r²SCAN, corrected for spin–orbit coupling", "program": "dft", "structure_from": "r²SCAN", "spin_orbit_shift_from": {"formation energy": "r²SCAN+SOC"}, "values": {"formation energy": -2.925}, "vCPU_hours": 0.068, "longest_run": "r²SCAN+SOC single point with band energies (23 atoms, 36 k-points, bands at 10 k-points): 61 s on 4 vCPUs (AMD EPYC 9R45)", "notes_on_the_results": {"notes": ["Its formation energy is from fcc Sr (space group Fm-3m, ferromagnetic in r²SCAN, unlike the real metal; the moments lower it by about 8 meV per atom), α-Ga (space group Cmce), bcc Ta (space group Im-3m), Si (space group Fd-3m) and O₂ molecules."]}}], "hybrid functionals": [{"method": "B3LYP", "program": "dft", "values": {"formation energy": -2.916}, "volume_above_measured_percent": 3.6, "vCPU_hours": 0.69, "longest_run": "B3LYP relaxation (23 atoms, 9 k-points, 6 steps): 50 s on 16 vCPUs (AMD EPYC)"}, {"method": "HSE06", "program": "dft", "values": {"formation energy": -2.783}, "volume_above_measured_percent": 0.8, "vCPU_hours": 0.8, "longest_run": "HSE06 single point with band energies (23 atoms, 36 k-points, bands at 4 k-points): 74 s on 16 vCPUs (Intel Xeon)", "notes_on_the_results": {"notes": ["Its formation energy is from fcc Sr (space group Fm-3m, ferromagnetic in the lowest state that our search found in HSE06, unlike the real metal; the moments lower it by about 5 meV per atom), α-Ga (space group Cmce), bcc Ta (space group Im-3m), Si (space group Fd-3m) and O₂ molecules."]}}, {"method": "HSE06+D3", "program": "dft", "values": {"formation energy": -2.85}, "volume_above_measured_percent": -2.0, "vCPU_hours": 0.71, "longest_run": "HSE06 single point with band energies (23 atoms, 36 k-points, bands at 4 k-points): 66 s on 16 vCPUs (AMD EPYC)", "notes_on_the_results": {"notes": ["Its formation energy is from fcc Sr (space group Fm-3m, ferromagnetic in the lowest state that our search found in HSE06+D3, unlike the real metal; the moments lower it by about 5 meV per atom), α-Ga (space group Cmce), bcc Ta (space group Im-3m), Si (space group Fd-3m) and O₂ molecules."]}}, {"method": "HSEsol", "program": "dft", "values": {"formation energy": -2.861}, "volume_above_measured_percent": -2.0, "vCPU_hours": 1.4, "longest_run": "HSEsol single point with band energies (23 atoms, 36 k-points, bands at 4 k-points): 2.1 min on 16 vCPUs (Intel Xeon)", "notes_on_the_results": {"notes": ["Its formation energy is from fcc Sr (space group Fm-3m, ferromagnetic in the lowest state that our search found in HSEsol, unlike the real metal), α-Ga (space group Cmce), bcc Ta (space group Im-3m), Si (space group Fd-3m) and O₂ molecules."]}}, {"method": "PBE0", "program": "dft", "values": {"formation energy": -2.8}, "volume_above_measured_percent": 0.7, "vCPU_hours": 0.59, "longest_run": "r²SCAN single point (23 atoms, 180 k-points): 42 s on 4 vCPUs (Intel Xeon 6975P-C)"}, {"method": "r²SCAN0", "program": "dft", "values": {"formation energy": -2.977}, "volume_above_measured_percent": -1.1, "vCPU_hours": 0.67, "longest_run": "r²SCAN0 single point with band energies (23 atoms, 36 k-points, bands at 5 k-points): 51 s on 16 vCPUs (AMD EPYC)", "notes_on_the_results": {"notes": ["Its formation energy is from fcc Sr (space group Fm-3m, ferromagnetic in the lowest state that our search found in r²SCAN0, unlike the real metal), α-Ga (space group Cmce), bcc Ta (space group Im-3m), Si (space group Fd-3m) and O₂ molecules."]}}, {"method": "r²SCANh", "program": "dft", "values": {"formation energy": -2.947}, "volume_above_measured_percent": -0.3, "vCPU_hours": 0.69, "longest_run": "r²SCANh single point with band energies (23 atoms, 36 k-points, bands at 4 k-points): 70 s on 16 vCPUs (AMD EPYC)", "notes_on_the_results": {"notes": ["Its formation energy is from fcc Sr (space group Fm-3m, ferromagnetic in the lowest state that our search found in r²SCANh, unlike the real metal; the moments lower it by about 15 meV per atom), α-Ga (space group Cmce), bcc Ta (space group Im-3m), Si (space group Fd-3m) and O₂ molecules."]}}, {"method": "HSE06, corrected for spin–orbit coupling", "program": "dft", "structure_from": "HSE06", "spin_orbit_shift_from": {"formation energy": "r²SCAN+SOC"}, "values": {"formation energy": -2.783}, "vCPU_hours": 1.2, "longest_run": "HSE06+SOC single point with band energies (23 atoms, 16 k-points, bands at 1 k-point): 2.1 min on 32 vCPUs (AMD EPYC)", "notes_on_the_results": {"notes": ["Its formation energy is from fcc Sr (space group Fm-3m, ferromagnetic in the lowest state that our search found in HSE06, unlike the real metal; the moments lower it by about 5 meV per atom), α-Ga (space group Cmce), bcc Ta (space group Im-3m), Si (space group Fd-3m) and O₂ molecules."]}}]}}